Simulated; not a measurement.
{"reaction": "[Sn(C₂H₈NO)(OH)(H₂O)₂]²⁺ + C₂H₇NO ⇌ [Sn(C₂H₈NO)₂(OH)₂]²⁺ + H₂O", "what": "Binding of C₂H₇NO, to give Sn(II) with 2 × ethanolamine, at a net charge of +2", "ligand": {"name": "ethanolamine", "as_a_neutral_molecule": "C₂H₇NO", "SMILES_without_its_movable_protons,_and_with_its_donors_numbered": "[NH2:1]CC[O-:2]"}, "about": "An equilibrium in water at 25 °C and infinite dilution, of the sort that decides what wet etches, cleans and polishes dissolve and keep in solution. A complex here has one central atom, and is given in its lowest form found, with whatever number of bound waters that has. Ions and ligands are crossed to fill series, so many of these species would really precipitate, polymerise or react further, or form too slowly to be seen, and none of that is considered.", "series": ["Binding of C₂H₇NO, to give M(II) with 2 × ethanolamine, at a net charge of +2", "Binding of L, with a charge of 0, to give Sn(II) with 2 × L, at a net charge of +2", "Binding of C₂H₇NO, to give Sn(II) with n × ethanolamine, at a net charge of +2"], "method": {"solvent": "There are two models of the water, both inside a continuum. The fuller one gives each solute 12 explicit outer waters, beyond any that are bound to its centre. The other has no outer waters. The continuum has no hydrogen bonds, and hydrates small or highly charged ions too weakly, so without outer waters a reaction that neutralises charge is often too favourable by many powers of ten.", "structures": "The learned potential OrbMol-v2, with a cheap continuum and corrections from DFT, searched the number of bound waters, the donors, the protons' places, the shape and the conformation. The lowest forms were then relaxed in B3LYP-D4 by PySCF, in C-PCM water with SMD's radii, with def2-SVP on H to F, def2-TZVP on heavier atoms (less the main groups' f functions), and diffuse functions on N, chalcogens and halogens. They were ranked by their free energy in ωB97M-V, the main method, less 8 kJ/mol for each bound water, which is our estimate of its gain from outer waters. The lowest was given outer waters, as were any close second and any likely form with one or two more bound waters, which may last only among outer ones. The lowest of those was then taken, by that method and the potential's vibrations, or by DFT's own where those were in doubt. It's used in every method. The model with no outer waters uses the form from which that cluster was begun, which needn't be its own lowest. Except under its clusters, a species is described below as it is with no outer waters.", "outer_waters": "The learned potential searched about 250 arrangements of the outer waters on that form, and B3LYP-D4 relaxed the whole of the likeliest cluster in which the solute keeps its protons and ligands. Its vibrations are from one-sided differences of DFT's forces, less the potential's estimate of their anharmonic error. A solute X has the chemical potential of X(H₂O)₁₂, less that of (H₂O)₁₂ at a twelfth of the liquid's concentration. One minimum so stands for the liquid's many arrangements. Bound waters may come off as it relaxes, which leaves more than 12 outer ones, and those further ones are subtracted at water's own chemical potential. The solute's conformation isn't searched again among the waters, so it may keep an inner hydrogen bond that they would really open. A free ligand, or an ion with only water's ligands, usually has the mean of two or three independent searches. Any CCSD(T) value with outer waters is ωB97M-V's, plus what CCSD(T) changes in the reaction without them, in which each proton is for this counted as H₃O⁺ less H₂O. There is none if a species has another form among the waters.", "free_energies": "All methods share the terms for nuclear motion: a rigid rotor with B3LYP-D4's unscaled harmonic vibrations, from differences of its forces, with Grimme's free-rotor entropy for modes under about 100 cm⁻¹. Small imaginary wavenumbers, which waters' nearly free turns often give, count as real. The terms include the spin's multiplicity and the symmetry number, which for a complex and its clusters is that of its donors on the nearest ideal polyhedron, halved if it's chiral and its ligand isn't. A linear complex has the whole molecule's, if that is larger. Other forms, conformers and orbital degeneracy aren't counted. Solutes are at 1 mol/L, and water is the pure liquid.", "energies": "Final energies are single points by PySCF, in the def2-TZVPD basis with density fitting, in SMD's continuum of water at 25 °C, with SMD18's radii for Br and I and at least 2 Å for each metal. Elements past Kr have def2's scalar-relativistic core potentials, and there is no other relativity, no spin–orbit coupling and no counterpoise correction. The second continuum is C-PCM, with 1.2 times the van der Waals radii (1.32 Å for H, and at least 2.4 Å for metals) and no surface tensions. The values in a vacuum are on the same structures. There most ions with two or more negative charges don't bind their last electrons, which only the basis holds in. CCSD(T) is a composite estimate of its basis limit in a vacuum, with ωB97M-V's solvation energy added: Hartree–Fock in quadruple zeta, MP2's correlation extrapolated from triple and quadruple zeta (both by PySCF), and Psi4's DLPNO-CCSD(T) less its local MP2 in triple zeta, with its normal cut-offs, but for a tight one on pairs and looser ones on triples. The bases are jun-cc-pV(n+d)Z for H, B to F and Al to Cl, cc-pwCVnZ for the d block, and aug-cc-pwCVnZ less its highest diffuse shell for the heavier p block, with core potentials from Cu on. The d block's outer cores and the heavier p block's d shells are correlated, and other cores are frozen. On 14 small reactions of ours, the local approximation was 0.014 eV (0.6% of their mean size) from canonical CCSD(T) on average, and at most 0.04 eV (3%), and bound every complex a little too weakly.", "water": "With outer waters, a water molecule's chemical potential is the step from (H₂O)₁₂ to (H₂O)₁₃, by the means of about 16 searches of each. Without them, it's that of one molecule in the continuum, at 55.34 mol/L.", "properties": "Charges, spins and Wiberg's bond orders are of ωB97M-V's orbitals in SMD, in intrinsic atomic orbitals that are built on the free atoms' Hartree–Fock orbitals. The frontier levels are that calculation's too, where the lowest empty one is often a diffuse state, and the dipole is about the centre of mass.", "tests": "Of 464 species that were searched again with twice the starts, 13 came out over 14 kJ/mol lower with outer waters, which is 2.5 powers of ten in a constant, and 13 as much higher. The largest fall was 25 kJ/mol. Of 925 searches of outer waters on ions that had several, 1 ended over 25 kJ/mol above their middle one, or the lower of two. Such a stray is left out, but wouldn't be noticed in a complex with a ligand, which nearly always has only one. In 189 reactions with no outer waters, ωB97M-V/def2-QZVPPD was 2.9 kJ/mol from the main method on average (4.2% of their free energies' mean size). In 189 reactions with no outer waters, ωB97M-V by Psi4 was 0.9 kJ/mol from the main method on average (1.3% of their free energies' mean size).", "runs": "The runs below include those on rival forms, whose warnings needn't apply to the forms that are used."}, "results": [{"model": "with 12 outer waters", "equation": "[Sn(C₂H₈NO)(OH)(H₂O)₂]²⁺ + C₂H₇NO ⇌ [Sn(C₂H₈NO)₂(OH)₂]²⁺ + H₂O", "known_error": "Against 553 binding constants that were measured, or follow from measured constants, ωB97M-V's values with 12 outer waters were 2.5 powers of ten off on average (50% of their mean size), with a mean error of +1.8. The other methods' average misses were: PBE0-D3(BJ) 3.3, r²SCAN-D4 2.9, CCSD(T) 2.5 (on 131). Between like-charged cases that differ only in the ion or the ligand, the 2741 changes were off by 67% of their measured mean size, and 92% of the 1754 of a power of ten or more had the right sign. Within one oxidation state, the 2708 changes were off by 67% of their measured mean size, and 92% of the 1736 of a power of ten or more had the right sign. The check of ωB97M-V, whose marks were 2 powers of ten, 50% and 85%, was missed. For the 172 with a ligand that we class, like this one, as binding by two donors, the mean error was +2.3, with a standard deviation of 1.8. For the 78 with this case's charges, the mean error was +2.4, with a standard deviation of 1.8. For the 15 with this ion, the mean error was +0.1, with a standard deviation of 3.9. Too few have this ligand to give an error for those.", "scatter": "Independent searches of one solute's outer waters scatter by about 6 kJ/mol, which here is a standard deviation of about 1.5 in the value.", "log₁₀ K of binding": {"ωB97M-V": 0.6, "PBE0-D3(BJ)": 0.9, "r²SCAN-D4": 1.5}, "agreement": "The 3 methods agree in sign, and span 0.9. They share the structures and the model of the water, whose errors aren't in that spread."}, {"model": "with no outer waters", "equation": "[Sn(C₂H₈NO)(OH)(H₂O)₃]²⁺ + C₂H₇NO ⇌ [Sn(C₂H₈NO)₂(OH)₂]²⁺ + 2 H₂O", "known_error": "Against 553 binding constants that were measured, or follow from measured constants, ωB97M-V's values with no outer waters were 9.3 powers of ten off on average (185% of their mean size), with a mean error of +9.3. The other methods' average misses were: PBE0-D3(BJ) 10.0, r²SCAN-D4 10.1, LC-ωPBE-D3(BJ) 10.4, CCSD(T) 9.1 (on 188). Between like-charged cases that differ only in the ion or the ligand, the 2741 changes were off by 121% of their measured mean size, and 93% of the 1754 of a power of ten or more had the right sign. Within one oxidation state, the 2708 changes were off by 120% of their measured mean size, and 93% of the 1736 of a power of ten or more had the right sign. The check of ωB97M-V, whose marks were 2 powers of ten, 50% and 85%, was missed. For the 172 with a ligand that we class, like this one, as binding by two donors, the mean error was +9.8, with a standard deviation of 4.6. For the 78 with this case's charges, the mean error was +4.3, with a standard deviation of 3.5. For the 15 with this ion, the mean error was +10.8, with a standard deviation of 7.8. Too few have this ligand to give an error for those.", "log₁₀ K of binding": {"ωB97M-V": 6.5, "PBE0-D3(BJ)": 7.6, "r²SCAN-D4": 7.7, "LC-ωPBE-D3(BJ)": 8.6, "CCSD(T)": 7.8}, "agreement": "The 5 methods agree in sign, and span 2.1, or 32% of ωB97M-V's value. They share the structures and the model of the water, whose errors aren't in that spread.", "in_another_continuum": {"ωB97M-V in C-PCM": 8.4}}], "free_energy's_parts_kJ_per_mol": {"ωB97M-V energy in a vacuum": -46.5, "ωB97M-V SMD solvation": -0.9, "B3LYP-D4 nuclear motion, with spin and symmetry": 10.1, "total with no outer waters": -37.4, "ωB97M-V change to the model with outer waters": 34.1, "total with 12 outer waters": -3.2}, "species": [{"species": "[Sn(C₂H₈NO)(OH)(H₂O)₃]²⁺", "spin": "singlet", "coordination_number": 5, "shape": "irregular, and nearest to square pyramidal", "bonds_to_the_centre": [{"donor": "alcohol OH of C₂H₈NO", "B3LYP-D4_lengths_Å": [2.444], "ωB97M-V_bond_orders": [0.26]}, {"donor": "OH", "B3LYP-D4_lengths_Å": [2.092], "ωB97M-V_bond_orders": [0.61]}, {"donor": "H₂O", "B3LYP-D4_lengths_Å": [2.415, 2.588, 2.874], "ωB97M-V_bond_orders": [0.28, 0.2, 0.11]}], "ωB97M-V_charges_e": {"Sn": 1.16, "C₂H₈NO": 0.99, "H₂O, on average": 0.12, "OH": -0.52}, "the_ligands'_movable_protons_are_on": {"amine N": 1, "alcohol O, bound to the centre": 1}, "most_positive_proton": {"on": "O", "ωB97M-V_charge_e": 0.433, "B3LYP-D4_bond_length_Å": 0.972}, "ωB97M-V_levels_eV": {"highest filled": -9.728, "lowest empty": 0.581}, "ωB97M-V_dipole_D": 7.15, "ωB97M-V_SMD_solvation_energy_kJ_per_mol": -808.3, "CCSD_T1_diagnostic": 0.0118, "B3LYP-D4_zero_point_energy_kJ_per_mol": 519.2, "symmetry_number": 1, "searched": {"relaxations by the learned potential": 176, "constitutions ranked by DFT": 20, "forms that DFT began to relax": 9}, "other_forms": [{"form": "[Sn(C₂H₇NO)(H₂O)₃]²⁺", "spin": "singlet", "shape": "square pyramidal", "donors": {"amine N of C₂H₇NO": 1, "alcohol OH of C₂H₇NO": 1, "H₂O": 3}, "the_ligands'_movable_protons_are_on": {"alcohol O, bound to the centre": 1}, "free_energy_above_it_with_no_outer_waters_kJ_per_mol": {"ωB97M-V": -5.0, "PBE0-D3(BJ)": -3.3, "r²SCAN-D4": 1.7, "LC-ωPBE-D3(BJ)": -5.8}}, {"form": "[Sn(C₂H₈NO)(OH)(H₂O)₂]²⁺", "spin": "singlet", "shape": "seesaw", "donors": {"alcohol OH of C₂H₈NO": 1, "OH": 1, "H₂O": 2}, "the_ligands'_movable_protons_are_on": {"amine N": 1, "alcohol O, bound to the centre": 1}, "free_energy_above_it_with_no_outer_waters_kJ_per_mol": {"ωB97M-V": -0.7, "PBE0-D3(BJ)": 0.8, "r²SCAN-D4": 3.0, "LC-ωPBE-D3(BJ)": -2.4}}], "forms_compared_with_outer_waters": {"about": "Each is from its own search, and as DFT left it. Their free energies are by ωB97M-V and the learned potential's vibrations, and are unsure by about 10 kJ/mol. ", "forms": [{"form": "[Sn(C₂H₈NO)(OH)(H₂O)₂]²⁺", "spin": "singlet", "shape": "seesaw", "donors": {"alcohol OH of C₂H₈NO": 1, "H₂O": 2, "OH": 1}, "the_ligands'_movable_protons_are_on": {"amine N": 1, "alcohol O, bound to the centre": 1}, "free_energy_kJ_per_mol": 0}, {"form": "[Sn(C₂H₇NO)(H₂O)₃]²⁺", "spin": "singlet", "shape": "square pyramidal", "donors": {"amine N of C₂H₇NO": 1, "alcohol OH of C₂H₇NO": 1, "H₂O": 3}, "the_ligands'_movable_protons_are_on": {"alcohol O, bound to the centre": 1}, "free_energy_kJ_per_mol": 22}]}, "its_clusters_with_outer_waters": [{"its_form_in_this_cluster": {"form": "[Sn(C₂H₈NO)(OH)(H₂O)₂]²⁺", "spin": "singlet", "shape": "seesaw", "donors": {"alcohol OH of C₂H₈NO": 1, "H₂O": 2, "OH": 1}, "the_ligands'_movable_protons_are_on": {"amine N": 1, "alcohol O, bound to the centre": 1}}, "hydrogen_bonds_given_to_the_outer_waters": 8, "hydrogen_bonds_taken_from_them": 1, "ωB97M-V_charge_on_them_e": 0.45, "B3LYP-D4_bonds_to_the_centre_Å": {"alcohol OH of C₂H₈NO": [2.557], "OH": [2.1], "H₂O": [2.246, 2.449]}, "ωB97M-V_chemical_potential_less_that_with_no_outer_waters_kJ_per_mol": -27.8}]}, {"species": "C₂H₇NO", "spin": "singlet", "the_ligands'_movable_protons_are_on": {"alcohol O": 1}, "most_positive_proton": {"on": "O", "ωB97M-V_charge_e": 0.397, "B3LYP-D4_bond_length_Å": 0.97}, "ωB97M-V_most_negative_donor's_charge_e": -0.72, "ωB97M-V_levels_eV": {"highest filled": -9.259, "lowest empty": 1.244}, "ωB97M-V_dipole_D": 1.69, "ωB97M-V_SMD_solvation_energy_kJ_per_mol": -39.8, "CCSD_T1_diagnostic": 0.0097, "B3LYP-D4_zero_point_energy_kJ_per_mol": 255.5, "symmetry_number": 1, "searched": {"relaxations by the learned potential": 132, "constitutions ranked by DFT": 2, "forms that DFT began to relax": 4}, "its_clusters_with_outer_waters": [{"hydrogen_bonds_given_to_the_outer_waters": 1, "hydrogen_bonds_taken_from_them": 3, "ωB97M-V_charge_on_them_e": -0.17, "ωB97M-V_chemical_potential_less_that_with_no_outer_waters_kJ_per_mol": 5.1}, {"hydrogen_bonds_given_to_the_outer_waters": 2, "hydrogen_bonds_taken_from_them": 3, "ωB97M-V_charge_on_them_e": -0.16, "ωB97M-V_chemical_potential_less_that_with_no_outer_waters_kJ_per_mol": 7.3}, {"hydrogen_bonds_given_to_the_outer_waters": 1, "hydrogen_bonds_taken_from_them": 2, "ωB97M-V_charge_on_them_e": -0.12, "ωB97M-V_chemical_potential_less_that_with_no_outer_waters_kJ_per_mol": 11.8}]}, {"species": "[Sn(C₂H₈NO)₂(OH)₂]²⁺", "spin": "singlet", "coordination_number": 4, "shape": "distorted seesaw", "opposite_each_other": ["alcohol OH of C₂H₈NO and alcohol OH of C₂H₈NO"], "bonds_to_the_centre": [{"donor": "alcohol OH of C₂H₈NO", "B3LYP-D4_lengths_Å": [2.576, 2.591], "ωB97M-V_bond_orders": [0.2, 0.19]}, {"donor": "OH", "B3LYP-D4_lengths_Å": [2.109, 2.109], "ωB97M-V_bond_orders": [0.58, 0.58]}], "ωB97M-V_charges_e": {"Sn": 1.09, "C₂H₈NO, on average": 0.98, "OH, on average": -0.53}, "the_ligands'_movable_protons_are_on": {"amine N": 2, "alcohol O, bound to the centre": 2}, "most_positive_proton": {"on": "O", "ωB97M-V_charge_e": 0.413, "B3LYP-D4_bond_length_Å": 0.971}, "ωB97M-V_levels_eV": {"highest filled": -9.268, "lowest empty": 0.672}, "ωB97M-V_dipole_D": 13.96, "ωB97M-V_SMD_solvation_energy_kJ_per_mol": -787.4, "CCSD_T1_diagnostic": 0.0119, "B3LYP-D4_zero_point_energy_kJ_per_mol": 662.0, "symmetry_number": 2, "searched": {"relaxations by the learned potential": 220, "constitutions ranked by DFT": 32, "forms that DFT began to relax": 9}, "other_forms": [{"form": "[Sn(C₂H₇NO)₂]²⁺", "spin": "singlet", "shape": "seesaw", "donors": {"amine N of C₂H₇NO": 2, "alcohol OH of C₂H₇NO": 2}, "the_ligands'_movable_protons_are_on": {"alcohol O, bound to the centre": 2}, "free_energy_above_it_with_no_outer_waters_kJ_per_mol": {"ωB97M-V": -10.7, "PBE0-D3(BJ)": -6.6, "r²SCAN-D4": 4.2, "LC-ωPBE-D3(BJ)": -12.2}}, {"form": "[Sn(C₂H₇NO)(C₂H₈NO)(OH)]²⁺", "spin": "singlet", "shape": "seesaw", "donors": {"amine N of C₂H₇NO": 1, "alcohol OH of C₂H₇NO": 1, "alcohol OH of C₂H₈NO": 1, "OH": 1}, "the_ligands'_movable_protons_are_on": {"alcohol O, bound to the centre": 2, "amine N": 1}, "free_energy_above_it_with_no_outer_waters_kJ_per_mol": {"ωB97M-V": -0.7, "PBE0-D3(BJ)": 1.9, "r²SCAN-D4": 7.5, "LC-ωPBE-D3(BJ)": -1.3}}], "B3LYP-D4_harmonic_wavenumbers_cm⁻¹": "22i 47 54 61 103 106 114 128 163 180 183 196 220 283 290 310 316 336 337 359 372 406 419 452 471 533 536 759 786 840 841 873 874 965 966 1010 1013 1084 1085 1110 1115 1140 1142 1264 1268 1334 1337 1368 1372 1390 1393 1423 1425 1444 1446 1451 1452 1527 1527 1594 1598 1653 1656 2597 2623 3069 3070 3088 3088 3135 3136 3153 3153 3449 3452 3513 3514 3757 3759 3796 3797", "B3LYP-D4_atoms_Å": "Sn 0.000 0.000 0.000; N 1.633 -1.071 3.339; C 2.362 0.212 3.534; C 1.604 1.406 2.981; O 1.497 1.407 1.554; H 2.148 -1.849 3.768; H 0.705 -1.043 3.779; H 3.344 0.112 3.051; H 2.517 0.356 4.613; H 0.576 1.426 3.369; H 2.116 2.322 3.313; N -1.427 -2.899 2.049; C -2.199 -3.513 0.933; C -1.546 -3.298 -0.419; O -1.519 -1.928 -0.833; H -1.857 -3.123 2.953; H -1.369 -1.830 1.967; H -3.210 -3.082 0.955; H -2.276 -4.593 1.125; H -2.091 -3.899 -1.163; H -0.500 -3.636 -0.403; O -1.118 -0.253 1.770; O 1.142 -1.601 0.763; H 1.487 -1.307 2.300; H 2.373 1.542 1.157; H -0.462 -3.250 2.073; H -2.424 -1.611 -0.982; H -1.936 0.268 1.762; H 1.937 -1.766 0.231", "forms_compared_with_outer_waters": {"about": "Each is from its own search, and as DFT left it. Their free energies are by ωB97M-V and the learned potential's vibrations, and are unsure by about 10 kJ/mol. ", "forms": [{"form": "[Sn(C₂H₈NO)₂(OH)₂]²⁺", "spin": "singlet", "shape": "seesaw", "donors": {"alcohol OH of C₂H₈NO": 2, "OH": 2}, "the_ligands'_movable_protons_are_on": {"amine N": 2, "alcohol O, bound to the centre": 2}, "free_energy_kJ_per_mol": 0}, {"form": "[Sn(C₂H₇NO)₂]²⁺", "spin": "singlet", "shape": "seesaw", "donors": {"amine N of C₂H₇NO": 2, "alcohol OH of C₂H₇NO": 2}, "the_ligands'_movable_protons_are_on": {"alcohol O, bound to the centre": 2}, "free_energy_kJ_per_mol": 17}]}, "its_clusters_with_outer_waters": [{"hydrogen_bonds_given_to_the_outer_waters": 7, "hydrogen_bonds_taken_from_them": 2, "ωB97M-V_charge_on_them_e": 0.21, "B3LYP-D4_bonds_to_the_centre_Å": {"alcohol OH of C₂H₈NO": [2.551, 2.59], "OH": [2.116, 2.12]}, "ωB97M-V_chemical_potential_less_that_with_no_outer_waters_kJ_per_mol": -3.6}], "the_first_cluster's_B3LYP-D4_atoms_Å": "Sn 0.000 0.000 0.000; N 1.839 -0.684 3.183; C 2.387 0.668 3.457; C 1.515 1.760 2.858; O 1.370 1.657 1.444; H 2.358 -1.438 3.662; H 0.866 -0.761 3.498; H 3.405 0.700 3.045; H 2.446 0.805 4.546; H 0.505 1.719 3.289; H 1.957 2.734 3.124; N -0.518 -3.215 2.070; C -1.382 -3.875 1.058; C -0.967 -3.521 -0.363; O -1.177 -2.152 -0.702; H -0.737 -3.499 3.035; H -0.613 -2.159 2.029; H -2.420 -3.576 1.255; H -1.299 -4.962 1.196; H -1.537 -4.165 -1.052; H 0.102 -3.731 -0.510; O -0.888 -0.504 1.858; O 1.611 -1.269 0.518; H 1.837 -0.905 2.147; H 2.259 1.755 1.005; H 0.470 -3.456 1.909; H -2.154 -1.951 -0.682; H -1.858 -0.573 1.744; H 2.415 -1.014 0.017; O 2.524 -3.653 1.396; H 2.178 -2.785 1.058; H 2.549 -3.565 2.375; O -1.530 0.318 4.366; H -2.116 -0.454 4.532; H -1.171 0.117 3.463; O -3.790 -0.861 2.109; H -3.540 -1.402 2.887; H -3.874 0.058 2.449; O -3.791 -1.629 -0.496; H -3.845 -1.317 0.441; H -4.102 -0.887 -1.036; O 3.745 1.842 0.196; H 4.472 2.112 0.777; H 3.969 0.925 -0.095; O -2.911 -2.134 4.475; H -2.092 -2.637 4.681; H -3.547 -2.371 5.166; O 2.360 -3.343 4.162; H 2.910 -3.836 4.788; H 1.435 -3.436 4.483; O 5.054 -2.952 0.540; H 4.194 -3.282 0.903; H 5.610 -2.784 1.315; O 0.201 -0.819 6.168; H -0.318 -0.270 5.530; H 1.116 -0.506 6.099; O -0.336 -3.229 5.040; H -0.105 -2.384 5.513; H -0.454 -3.893 5.736; O 4.115 -0.716 -0.700; H 4.546 -1.499 -0.267; H 4.250 -0.830 -1.652; O -3.717 1.678 3.283; H -3.432 2.388 2.687; H -2.893 1.374 3.730"}], "run_times": ["a search by a learned potential (OrbMol-v2, with a cheap continuum), with single points and forces by B3LYP-D4 in C-PCM water in PySCF (24 atoms): 480 s on 8 vCPUs (AMD EPYC).", "relaxation of the likeliest forms by B3LYP-D4 in C-PCM water, in PySCF, 2 runs (24 to 32 atoms): 883 to 1,000 s each on 8 vCPUs (AMD EPYC, Intel Xeon).", "a search by a learned potential (OrbMol-v2, with a cheap continuum), with single points by B3LYP-D4 in C-PCM water in PySCF, 2 runs (3 to 11 atoms): 18 to 53 s each on 8 vCPUs (AMD EPYC).", "relaxation of the likeliest forms by B3LYP-D4 in C-PCM water, in PySCF, 2 runs (3 to 11 atoms): 17 to 141 s each on 4 vCPUs (AMD EPYC, Intel Xeon).", "vibrations by B3LYP-D4 in C-PCM water, in PySCF, 2 runs (3 to 11 atoms): 5 to 93 s each on 4 vCPUs (AMD EPYC).", "def2-TZVPD single points in PySCF, in four functionals in SMD water, and in ωB97M-V also in C-PCM and a vacuum, 12 runs (3 to 29 atoms): 11 to 1,409 s each on 4 vCPUs (AMD EPYC, Intel Xeon).", "vibrations by B3LYP-D4 in C-PCM water, in PySCF, 6 runs (21 to 29 atoms): 413 to 1,214 s each on 16 vCPUs (AMD EPYC, Intel Xeon).", "a search of outer waters by a learned potential (OrbMol-v2, with a cheap continuum), 7 runs (47 to 65 atoms): 714 to 1,559 s each on 32 vCPUs (AMD EPYC, Intel Xeon).", "relaxation with outer waters by B3LYP-D4 in C-PCM water, in PySCF, 7 runs (47 to 65 atoms): 538 to 1,752 s each on 16 vCPUs (AMD EPYC, Intel Xeon).", "def2-TZVPD single points in PySCF, in three functionals in SMD water, 3 runs (59 to 65 atoms): 912 to 1,152 s each on 32 vCPUs (AMD EPYC).", "def2-TZVPD single points in PySCF, in three functionals in SMD water, 4 runs (47 to 57 atoms): 525 to 1,160 s each on 16 vCPUs (AMD EPYC, Intel Xeon).", "vibrations with outer waters by B3LYP-D4 in C-PCM water, in PySCF, 9 runs (47 to 65 atoms): 1,372 to 3,107 s each on 32 vCPUs (AMD EPYC, Intel Xeon).", "a search by a learned potential (OrbMol-v2, with a cheap continuum), with single points and forces by B3LYP-D4 in C-PCM water in PySCF (32 atoms): 832 s on 16 vCPUs (AMD EPYC).", "a search for forms with more bound waters by a learned potential (OrbMol-v2, with a cheap continuum), with single points by B3LYP-D4 in C-PCM water in PySCF (32 atoms): 115 s on 8 vCPUs (AMD EPYC)."]}